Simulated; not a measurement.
{"formula": "SrPd2P2", "space_group": "I4/mmm", "property": "orbital make-up of the electronic states", "method": {"name": "r²SCAN, with Löwdin's projections of the states", "program": "our DFT code", "known_error": "In our tests on 61 crystals, our DFT code and VASP agreed within 0.05 eV on a centre and 1 point on a share nine times in ten, but another choice of orbitals often changes a share by 10 to 60% of itself, and typically moves a centre by 0.1 eV, or by 0.3 for an early metal's d and 0.7 for a metal's p."}, "notes": ["Our DFT code projects the states on free atoms' orbitals, made orthogonal by Löwdin's method, and our own script averages over energy, so counts and shares are approximate.", "A shell's centre is the mean energy of the middle 80% of its filled states, over all its element's atoms, and its marks are the means around their 10% and 90% points. Its count includes its share of the bonds, so a formally empty shell has one too.", "Energies are from the Fermi level, and states are counted down to −12 eV, or −17 for P 3p. A shell may have gaps between its marks, so its centre is a mean and needn't be a level. Weight in a distant band can pull a mark far out, and the centre too.", "Densities of states are of both spins, and are converged to about 5%, except beside narrow peaks and in dips. Those at the Fermi level are averaged over about 0.1 eV, so beside a steep edge they take in its tail.", "The rest of the states lies in shells that aren't named, such as most elements' outer s, or in no orbital, as between the atoms. Most metals' empty p shells aren't projected on, so their neighbours' counts and shares take in part of that weight.", "The empty d shell of Sr is projected on for the shares, and not for the counts.", "The d shell of Sr is wide enough to take in part of the neighbours' states, so its weight at the Fermi level can be too high."], "caution": "The crystal's structure or ground state is in some doubt; see the notes after the results.", "values": {"filled_shells": {"Pd 4d": {"electrons_per_atom": 9.3, "centre_eV": -3.38, "lower_mark_eV": -5.3, "upper_mark_eV": -1.3}, "P 3p": {"electrons_per_atom": 3.8, "centre_eV": -4.25, "lower_mark_eV": -7.0, "upper_mark_eV": -0.8}}, "states_at_the_fermi_level_per_eV_per_atom": 0.36, "mean_states_per_eV_per_atom_in_ranges_from_the_fermi_level": {"−1.5 to 0 eV": 0.57, "−0.3 to 0 eV": 0.39, "0 to 0.3 eV": 0.34, "0 to 1.5 eV": 0.24}, "shares_at_the_fermi_level_percent": {"P 3p": 39, "Pd 4d": 37, "Sr 4d": 13, "the rest": 11}, "states_at_the_fermi_level_per_eV_per_atom_of_its_element": {"Sr 4d": 0.23, "Pd 4d": 0.33, "P 3p": 0.35}}, "structure": {"cell": {"a": 4.25, "c": 9.768}, "sites": [["Sr", "2a", 0, 0, 0], ["Pd", "4d", 0, 0.5, 0.25], ["P", "4e", 0, 0, 0.3862]], "relaxed_in": "r²SCAN", "starting_structure": "a measured one from the Crystallography Open Database"}, "ground_state": {"method": "r²SCAN", "program": "our DFT code", "energy_above_hull_meV_per_atom": 6, "magnetic_order": "none"}, "notes_on_the_results": {"notes": ["Within 1.5 eV of the Fermi level the density of states, per eV and atom and averaged over about 0.1 eV, is highest (0.99) at −1.05 eV. It stays above half of that from −1.28 to −0.48 eV. Within 1.5 eV of the Fermi level it is lowest (0.15) at the upper end of that range.", "The remaining notes are on the crystal's structure and ground state.", "Learned potentials relaxed some other structures of this formula and put them higher, and DFT didn't calculate them, so one may still be lower."]}, "run_times": {"this_property": ["Our DFT code, r²SCAN single point with density of states, 2 runs (5 atoms, 9×9×9 k-mesh, 17×17×17 k-mesh for the density of states): 12 to 34 s each on 4 vCPUs (AMD EPYC).", "Of these, the runs added for the analysis of the shells used 2.3 vCPU-minutes.", "Of these, the runs added for the analysis of the Fermi level used 48 vCPU-seconds."]}}